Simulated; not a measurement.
{"formula": "YbPuSi2O7", "space_group": "C2", "property": "orbital make-up of the electronic states", "method": {"name": "r²SCAN+U (U = 1 eV on Pu), with Löwdin's projections of the states", "program": "dft", "known_error": "We haven't tested it with a U on an f shell, and without a U another choice of orbitals often changes a share by 10 to 60% of itself, and typically moves a centre by 0.1 eV, or by 0.3 for an early metal's d and 0.7 for a metal's p."}, "notes": ["The DFT code projects the states on free atoms' orbitals, made orthogonal by Löwdin's method, and our own script averages over energy, so counts and shares are approximate.", "A shell's centre is the mean energy of the middle 80% of its filled states, over all its element's atoms, and its marks are the means around their 10% and 90% points. Its count includes its share of the bonds, so a formally empty shell has one too.", "What a shell has below the lowest energy that is counted, as in the 2s bands of N, O and F, is left out, so its count can be short.", "Energies are from the valence-band top, and states are counted down to −12 eV. A shell may have gaps between its marks, so its centre is a mean and needn't be a level. Weight in a distant band can pull a mark far out, and the centre too.", "The U lowers the filled states of the shell that it acts on and raises the empty ones, so these figures depend on its size.", "In reality the 5f states of Pu are much changed by spin–orbit coupling and by correlation, which are left out, so their figures are only a rough guide.", "The shares of the highest filled and the lowest empty state are means over any states that are degenerate with them. Those within 0.3 eV can differ, since a flatter band nearby can outweigh that state.", "The rest of the states lies in shells that aren't named, such as most elements' outer s, or in no orbital, as between the atoms. Most metals' empty p shells aren't projected on, so their neighbours' counts and shares take in part of that weight.", "The d shells of Yb and Pu are wide enough to take in part of the neighbours' states, so their weight in the filled states can be too high.", "These states are calculated without spin–orbit coupling, which would split Yb 4f, and could mix or swap the make-up of the band edges.", "The remaining notes are on the crystal's structure and ground state.", "r²SCAN binds trivalent Yb too weakly, by about 0.6 eV for each Yb atom beyond its usual error, and divalent YbCl₂ by 0.4, in our tests against measurement. It also puts Yb's filled 4f levels too high, which narrows the gap of a compound of divalent Yb or closes it.", "Beside the open 4f shell of trivalent Ce, Eu or Yb, the gap in r²SCAN+U usually opens at the 4f levels, and was 4 to 8 times too narrow in our tests on five oxides.", "r²SCAN+U can choose the wrong magnetic order, or give one to a crystal that really has none."], "caution": "The crystal's structure or ground state is in some doubt; see the notes after the results.", "values": {"filled_shells": {"Yb 5d": {"electrons_per_atom": 1.0, "centre_eV": -5.1, "lower_mark_eV": -7.1, "upper_mark_eV": -3.2}, "Yb 4f": {"electrons_per_atom": 13.2, "centre_eV": -1.58, "lower_mark_eV": -2.4, "upper_mark_eV": -0.9}, "Pu 6d": {"electrons_per_atom": 1.2, "centre_eV": -5.3, "lower_mark_eV": -7.3, "upper_mark_eV": -3.3}, "Pu 5f": {"electrons_per_atom": 5.1, "centre_eV": -1.42, "lower_mark_eV": -3.7, "upper_mark_eV": -0.2}, "Si 3p": {"electrons_per_atom": 0.9, "centre_eV": -6.39, "lower_mark_eV": -8.4, "upper_mark_eV": -4.6}, "O 2p": {"electrons_per_atom": 5.0, "centre_eV": -4.73, "lower_mark_eV": -7.4, "upper_mark_eV": -3.0}}, "shares_within_0.3_eV_of_the_valence_band_top_percent": {"Pu 5f": 77, "Yb 4f": 18, "O 2p": 3, "the rest": 1}, "shares_within_0.3_eV_of_the_conduction_band_bottom_percent": {"Yb 4f": 78, "Pu 5f": 18, "O 2p": 3, "the rest": 1}, "shares_of_the_highest_filled_state_percent": {"Pu 5f": 78, "Yb 4f": 17, "O 2p": 4, "the rest": 1}, "shares_of_the_lowest_empty_state_percent": {"Yb 4f": 79, "Pu 5f": 17, "O 2p": 2, "the rest": 1}}, "structure": {"cell": {"a": 7.001, "b": 9.008, "c": 4.733, "beta": 100.89}, "sites": [["Yb", "2a", 0, 0, 0], ["Pu", "2a", 0, 0.6084, 0], ["Si", "4c", 0.2155, 0.3098, 0.4162], ["O", "2b", 0, 0.332, 0.5], ["O", "4c", 0.1282, 0.804, 0.2832], ["O", "4c", 0.2495, 0.4558, 0.2285], ["O", "4c", 0.2236, 0.1593, 0.2279]], "relaxed_in": "r²SCAN+U (U = 1 eV on Pu)", "starting_structure": "a calculated one from the Alexandria database"}, "ground_state": {"method": "r²SCAN+U", "program": "dft", "energy_above_hull_meV_per_atom": 0, "magnetic_order": "antiferromagnetic"}, "notes_on_the_results": {"notes": ["The remaining notes are on the crystal's structure and ground state.", "The crystal's relaxation moved far from the starting structure.", "The ground state's moments on plutonium are the spins alone, without the orbital moments that spin–orbit coupling brings. The real moments on plutonium, and their order, may be quite different, or they may vanish.", "The electrons with a U may settle in several states, and this is the lowest that a search found in this cell."]}, "run_times": {"this_property": ["r²SCAN+U single point with density of states (22 atoms, 196 k-points, 600-point k-mesh for the density of states, spin-polarised): 19 min on 16 vCPUs (Intel Xeon)."]}}